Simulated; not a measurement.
{"formula": "Mn3FeSi4", "space_group": "R3", "property": "surface energy and work function", "of": {"face": "(0 1 -1 2)", "terminations": ["Si, with MnSi at 0.61 Å and Mn at 1.32 Å beneath it as cut", "Si, with MnSi at 0.63 Å and Fe at 1.35 Å beneath it as cut"]}, "method": {"name": "r²SCAN on a slab", "program": "dft", "known_error": "In our r²SCAN tests on four faces of Fe and Ni, work functions were 0.25 to 1.0 eV too low, and Fe's mean surface energy matched measurement; other magnets' are untested."}, "notes": ["Those differ slightly, which adds to the error of any difference between the runs, and can by itself fail a check.", "The slab was started in the crystal's magnetic order, and no other was tried at the face.", "The surface stress is rough: in our test on one face of a metal, it went from 0.8 to 1.9 N/m with the mesh and the thickness.", "The moments are sizes, for each element's outermost atoms, however deep those lie. Each is within a sphere whose radius is about 0.4 of its atom's shortest bond, so a change in that bond at the face changes the value by that alone.", "The cut breaks 24.1 Mn–Si (2.32 to 2.52 Å), 10.3 Fe–Si (2.25 to 2.51 Å), 6.9 Mn–Fe (2.77 to 2.81 Å) and 6.9 Mn–Mn (2.77 Å) bonds per nm², for the two new faces together.", "The slab's two sides differ, so its energy and stress are their means, and any pair of numbers is in the order of the terminations.", "The slab is bare and stoichiometric. A learned potential (PET-OMat) chose its cut and starting positions, from which r²SCAN relaxed it, with its middle held. A reconstruction may have been missed, and no other thickness was tried.", "The remaining notes are on the crystal's structure and ground state.", "r²SCAN puts the magnetic metals Cr, Fe and Co too low in energy beside many of their compounds, so one that has been made can seem unstable, most of all where that element is among its competing phases.", "r²SCAN can give a metal moments that are too large, or that the real one lacks, and can choose the wrong order."], "values": {"mean_surface_energy_J_per_m2": 1.86, "work_function_eV": [4.69, 4.96], "mean_tensile_surface_stress_averaged_over_directions_N_per_m": 1.3, "outer_atoms_move_out_from_slab_middle_A": [{"Si": -0.08}, {"Si": 0.12}], "moment_within_spheres_of_topmost_atoms_μB": [{"Mn": 3.23, "Fe": 1.73}, {"Mn": 2.73, "Fe": 2.1}], "their_moment_within_spheres_in_the_crystal_μB": [{"Mn": 2.11, "Fe": 1.57}, {"Mn": 2.11, "Fe": 1.57}]}, "structure": {"cell": {"a": 6.421, "c": 7.794}, "sites": [["Mn", "9b", 0.0199, 0.7624, 0], ["Fe", "3a", 0, 0, 0.5158], ["Si", "3a", 0, 0, 0.2274], ["Si", "9b", 0.106, 0.3984, 0.4295]], "relaxed_in": "r²SCAN", "starting_structure": "a calculated one from the Open Quantum Materials Database", "slab": {"atoms": 32, "thickness_A": 12.8, "surface_cell": {"a": 4.53, "b": 6.42, "gamma": 90.0}}}, "ground_state": {"method": "r²SCAN", "program": "dft", "energy_above_hull_meV_per_atom": 21, "magnetic_order": "ferromagnetic"}, "notes_on_the_results": {"notes": ["Another cut of this face gives 1.94 J/m², as the mean of its two sides."]}, "run_times": {"this_property": ["The learned potential PET-OMat, first guess at the structure, which DFT may not use (8 atoms): 11 s on 4 vCPUs (AMD EPYC).", "The learned potential PET-OMat, screening and relaxations of candidate slabs, 3 runs (at most 96 atoms): from 58 s (1 face) to 2.6 min (12 faces) on 16 vCPUs, summing to 5.4 min.", "r²SCAN relaxation in a fixed cell (24 atoms, 64 k-points, spin-polarised, cell with vacuum, 6 steps): 8 s on one H100 GPU.", "r²SCAN relaxation in a fixed cell, 2 runs (spin-polarised, cell with vacuum, 6 steps): 84 s (24 atoms, 64 k-points) and 3.7 min (32 atoms, 48 k-points) on 16 vCPUs (AMD EPYC).", "r²SCAN single point, 2 runs (24 atoms, 144 k-points, spin-polarised, cell with vacuum): 21 to 22 s each on one H100 GPU.", "r²SCAN single point (32 atoms, 108 k-points, spin-polarised, cell with vacuum): 6.2 min on 16 vCPUs (AMD EPYC).", "r²SCAN single point (8 atoms, 2,160 k-points, spin-polarised): 6 s on one H100 GPU.", "r²SCAN single point, 2 runs (8 atoms, 2,268 k-points, spin-polarised): 69 s to 1.7 min each on 16 vCPUs (AMD EPYC).", "r²SCAN relaxation in a fixed cell, 3 runs (spin-polarised, cell with vacuum, 7 steps): from 3.2 min (32 atoms, 48 k-points) to 5.3 min (64 atoms, 25 k-points) on 16 vCPUs (AMD EPYC), summing to 13 min.", "r²SCAN single point, 5 runs (spin-polarised): from 2.4 min (16 atoms, 1,260 k-points) to 6.6 min (64 atoms, 60 k-points, cell with vacuum) on 16 vCPUs (AMD EPYC), summing to 20 min.", "Together these used 14 vCPU-hours and 57 s of an H100.", "These runs were for 6 cuts of its faces together."]}}